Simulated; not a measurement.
{"property": "adsorption energy", "adsorbate": "MoO2Cl2", "adsorbate_name": "dichlorodioxomolybdenum", "adsorbate_formula": "Cl2MoO2", "surface": "bare tetragonal SrTiO₃(001), SrO-ended", "series": ["Adsorption of MoO2Cl2 on bare TiO₂ and SrTiO₃, changing the form and face"], "definition": "The energy of the slab with one adsorbate, less those of the relaxed clean slab and the free adsorbate, so that a negative one means binding. It has no zero-point, thermal or spin–orbit term.", "method": "Plane-wave PAW DFT, with a dipole correction and Gaussian smearing of 0.01 eV, extrapolated to none. r²SCAN+rVV10 relaxed the slabs at a cutoff of 570 eV with a shifted 2×2 mesh. rev-vdW-DF2, RPBE-D3, HSE06-D3 and ωB97M-V are self-consistent single points on those structures, at 510 eV (570 for ωB97M-V). D3 is the dftd3 library's, with zero damping for RPBE and Becke–Johnson damping for HSE06. The free adsorbate is in a box, at Γ. The DFT code's cutoffs are the middle of a smooth edge, and its single points have its search for lower electronic states. The slab's runs have no spin, and that with the adsorbate was tested for a magnetic state.", "slab": "The slab was cut from the bulk crystal, with 5 planes, of which the lowest 2 are held. Its back is bare and relaxed. Its cell has 24 Sr, 56 O and 16 Ti, and one adsorbate on one side, which is 0.83 per nm².", "search": "The learned potential PET-MAD with D3 and another learned potential proposed poses from 208 starts and 48 further moves. DFT took a few steps in 10 trials, and went on to relax 4. The search was for the whole molecule, and didn't look for its reactions, whose products may lie much lower. Starts were put in contact, so a barrier may lie between the gas and a structure here.", "known_errors": "Against 25 measured energies of small molecules on bare MgO, TiO₂ and ZnO, r²SCAN+rVV10 passed our check. It missed them by 0.12 eV on average (20% of their mean), always binding too strongly, and changes between like cases by 0.08 eV (23%). The other methods' errors in the energies were 9% in rev-vdW-DF2, 17% in RPBE-D3, 24% in HSE06-D3 and 19% in ωB97M-V. None of those adsorbates had Cl or Mo, so this case counts as unchecked. In 76 adsorptions of molecules on silicon and, less often, its oxide and nitride, mostly weak ones, the mean differences from our values corrected to CCSD(T) were 8% (0.05 eV) for r²SCAN+rVV10, 10% for rev-vdW-DF2, 12% for ωB97M-V, 15% for RPBE-D3 and 17% for HSE06-D3. In 70 random cases, two searches that were at least as thorough as this one differed by over 0.05 eV in five (by up to 1.2 eV, or about 50%), and in a sixth only one of them found a minimum with the molecule whole. So a lower structure is missed in a few per cent or more. In 25 cases, 1.3 to 2 times the area moved the energy by 0.02 eV on average (1%), and 0.19 at most. In 27 cases on nine crystalline faces, a slab half as thick again moved it by 0.01 eV on average (1%) and 0.08 at most, but on rutile TiO₂(110) the thickness moved it by up to 0.3 eV (12%).", "notes": ["This slab is the plain cut of the crystal's low-temperature form, and leaves out any reconstruction of the real face."], "adsorption_energy_eV": {"r²SCAN+rVV10": -3.87, "rev-vdW-DF2": -3.51, "RPBE-D3": -3.69, "HSE06-D3": -4.11, "ωB97M-V": -3.87}, "agreement": "The 5 functionals agree on the sign. They span 0.60 eV, or 16% of r²SCAN+rVV10's value.", "log10_of_the_desorption_rate_per_s": {"about": "Only an estimate, which takes the binding energy for the barrier. Its prefactor of 1e16 per second is assumed, and could be off by two or three powers of ten. Each 0.1 eV of error in the energy is about another, and r²SCAN+rVV10 mostly binds too strongly, so the true rate is probably higher, and may lie outside the range. A reaction may come first.", "150 °C": {"r²SCAN+rVV10": -30, "range_over_the_functionals": [-33, -26]}, "300 °C": {"r²SCAN+rVV10": -18, "range_over_the_functionals": [-20, -15]}}, "in_r²SCAN+rVV10": {"geometry": {"about": "A bond here is a distance within 0.4 Å of the sum of two covalent radii, or 0.3 Å with H.", "binding": "Its Mo is bonded to 1 O of the surface; 2 of its O are each bonded to 1 Sr of the surface; 2 of its Cl are each bonded to 1 Sr of the surface.", "bonds_to_the_surface": {"adsorbate Mo (which had bonds to 2 Cl and 2 O) to surface O (which had bonds to 4 Sr and 1 Ti)": {"ang": [1.78], "bond_index_ICOBI": [1.31]}, "adsorbate O (which had bonds to 1 Mo) to surface Sr (which had bonds to 8 O)": {"ang": [2.57, 2.57], "bond_index_ICOBI": [0.08, 0.08]}, "adsorbate Cl (which had bonds to 1 Mo) to surface Sr (which had bonds to 8 O)": {"ang": [2.98, 2.98], "bond_index_ICOBI": [0.13, 0.13]}}, "height_of_its_lowest_Mo_over_the_outermost_O_and_Sr_ang": 2.15, "its_most_changed_bonds_free_and_adsorbed_ang": {"Mo–Cl": [[2.249, 2.497], [2.249, 2.497]], "Mo–O": [[1.675, 1.729], [1.675, 1.729]]}, "largest_move_in_the_slab_but_for_H_ang": {"O": 0.37}, "shortest_distance_to_its_periodic_images_ang": 6.93}, "parts_of_the_energy_eV": {"straining_the_slab": 1.46, "straining_the_adsorbate": 4.04, "joining_the_two_in_those_shapes": -9.37}, "rVV10's_term_within_the_whole_eV": -0.36, "bader_charges_e": {"net_on_the_adsorbate's_atoms": -0.65, "at_its_closest_bonds_before_and_after": {"adsorbate Mo (which had bonds to 2 Cl and 2 O)": [2.46, 2.58], "surface O (which had bonds to 4 Sr and 1 Ti)": [-1.39, -1.11], "adsorbate O (which had bonds to 1 Mo)": [-0.75, -0.93], "adsorbate Cl (which had bonds to 1 Mo)": [-0.48, -0.68]}}, "dipole_of_the_free_adsorbate_debye": 1.22, "shift_of_the_vacuum_level_on_adsorption_eV": 1.99, "vibrations": {"about": "Harmonic and unscaled. The slab is fixed but for atoms bonded to the adsorbate (unless 6.5 or more times as heavy as their partner), so some modes are partly the slab's. The zero-point change is with all of it fixed. The adsorbed list has only modes with over 12% of their kinetic energy on the adsorbate, so it may lack the Mo–O stretching against the surface, in which mostly the slab's lighter atom moves. Modes against the surface are rough, and those under 100 cm⁻¹ aren't listed.", "free_per_cm": [1036, 1007, 458, 440, 344, 240, 207, 177, 117], "adsorbed_per_cm": [929, 892, 835, 398, 365, 363, 300, 276, 257, 222, 197, 184, 173, 162, 153, 124, 109], "change_of_zero_point_energy_on_adsorption_eV": 0.03}, "other_relaxed_structures": [{"binding": "Its Mo is bonded to 1 O of the surface; 1 of its O is bonded to 1 Sr of the surface; 2 of its Cl are each bonded to 1 Sr of the surface; 1 of its O is bonded to 4 Sr and 1 Ti of the surface. Within the slab 1 Ti–O and 3 Sr–O bonds opened.", "closest_bonds": ["adsorbate Mo (which had bonds to 2 Cl and 2 O) to surface O (which had bonds to 4 Sr and 1 Ti), 1.73 Å", "adsorbate O (which had bonds to 1 Mo) to surface Sr (which had bonds to 8 O), 2.57 Å"], "energy_from_the_same_zero_eV": -3.87}, {"binding": "Its Mo is bonded to 1 O of the surface; 2 of its O are each bonded to 1 Sr of the surface; 1 of its Cl is bonded to 2 Sr of the surface. Within the slab 1 Ti–O bond opened.", "closest_bonds": ["adsorbate Mo (which had bonds to 2 Cl and 2 O) to surface O (which had bonds to 4 Sr and 1 Ti), 1.85 Å", "adsorbate O (which had bonds to 1 Mo) to surface Sr (which had bonds to 8 O), 2.52 Å"], "energy_from_the_same_zero_eV": -3.74}, {"binding": "Its Mo is bonded to 1 O of the surface; 1 of its O is bonded to 1 Sr of the surface; 1 of its Cl is bonded to 2 Sr of the surface; 1 of its O is bonded to 2 Sr and 1 Ti of the surface. Within the slab 1 Ti–O and 3 Sr–O bonds opened.", "closest_bonds": ["adsorbate Mo (which had bonds to 2 Cl and 2 O) to surface O (which had bonds to 4 Sr and 1 Ti), 1.73 Å", "adsorbate O (which had bonds to 1 Mo) to surface Sr (which had bonds to 8 O), 2.52 Å"], "energy_from_the_same_zero_eV": -3.73}], "structure": {"about": "In Å, from the slab's nearest atom, with z along the outward normal.", "cell_ang": [[11.005, 0.0, 0.0], [0.0, 11.005, 0.0], [0.0, 0.0, 29.0]], "adsorbate": ["Mo -0.25 -0.25 1.74", "O -0.07 -1.96 1.93", "O -1.96 -0.07 1.93", "Cl -0.11 2.14 2.46", "Cl 2.14 -0.11 2.46"], "nearest_atoms_of_the_slab": ["O 0.00 0.00 0.00", "Sr -0.03 -2.97 -0.43", "Sr -2.97 -0.03 -0.43", "Sr -0.05 2.82 -0.44", "Sr 2.81 -0.05 -0.44", "O 2.74 -2.91 -0.38", "O -2.92 -2.90 -0.37", "O -2.92 2.76 -0.38", "O 2.75 2.76 -0.39", "Ti -0.07 -0.06 -2.41"]}}, "orbital_levels_from_the_vacuum_eV": {"about": "A thin slab's edges differ from a thick crystal's, and may be those of either face. An empty level within 1.2 eV of the vacuum is left out.", "r²SCAN+rVV10": {"clean_slab_over_the_whole_zone": {"highest_filled": -4.12, "lowest_empty": -1.72}, "free_adsorbate": {"highest_filled": -8.68, "lowest_empty": -4.51}, "clean_slab_on_the_mesh": {"highest_filled": -4.13, "lowest_empty": -1.39}, "with_the_adsorbate_on_the_mesh": {"highest_filled": -6.08, "lowest_empty": -3.94, "shares_of_those_on_the_adsorbate": [0.0, 0.81]}}, "HSE06": {"clean_slab_over_the_whole_zone": {"highest_filled": -4.76, "lowest_empty": -1.23}, "free_adsorbate": {"highest_filled": -9.54, "lowest_empty": -4.26}, "with_the_adsorbate_on_the_mesh": {"highest_filled": -6.75, "lowest_empty": -3.61, "shares_of_those_on_the_adsorbate": [0.0, 0.81]}}}, "runs_below": "They are those on the slab with its adsorbate, and any that ran out of memory. The references' had like inputs, and are left out with their warnings. The first steps were stopped after six on purpose, which the DFT code can call a failure.", "run_times": ["relaxations with a learned potential, and not DFT (101 atoms): 13 s on one shared H100.", "search for poses with the learned potential PET-MAD-S 1.6.0 and D3 (101 atoms): 1,040 s on 16 vCPUs (Intel Xeon).", "r²SCAN+rVV10 first steps from several poses in the DFT code, 3 runs (101 atoms): 406 to 2,152 s each on 8 vCPUs (AMD EPYC, Intel Xeon).", "r²SCAN+rVV10 relaxation, 2 runs (101 atoms): 79 to 228 s each on 8 vCPUs (AMD EPYC, Intel Xeon).", "r²SCAN+rVV10 forces at displaced structures, for vibrations, in the DFT code (101 atoms): 3,396 s on 8 vCPUs (AMD EPYC).", "r²SCAN+rVV10 single point, 4 runs (101 atoms): 319 to 1,134 s each on 16 vCPUs (AMD EPYC, Intel Xeon).", "rev-vdW-DF2 and RPBE single points (101 atoms): 347 s on 8 vCPUs (Intel Xeon).", "run in the DFT code that needed more memory, 2 runs: 1,275 to 1,487 s each on 8 vCPUs (Intel Xeon).", "HSE06 single point (101 atoms): 948 s on 16 vCPUs (Intel Xeon).", "ωB97M-V single point (101 atoms): 3,780 s on 16 vCPUs (AMD EPYC)."]}